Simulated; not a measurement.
{"formula": "Bi2TeSe2", "space_group": "R-3m", "property": "point defect", "of": {"defect": "interstitial Te"}, "method": {"name": "r²SCAN+rVV10 supercell at one k-point, searched from several starting structures in PBEsol, corrected for its size, and set against HSE06's band edges", "program": "VASP 6.6.1, with our DFT code for the band edges and the permittivity, and pydefect 0.10.1 for the correction", "known_error": "This sort of defect wasn't checked systematically, but donors' levels deeper than 0.1 eV were 0.4 eV from measured ones on average, and anion vacancies' 0.6 eV; formation energies were 0.5 eV off for Schottky and Frenkel pairs, nearly all in halides, and a like calculation of neutral oxygen vacancies was 0.8 eV off."}, "notes": ["Charges from +4 to −2 were calculated, in a supercell of 50 atoms whose images lie 11.2 Å apart. There, at one mean-value k-point, away from Γ, VASP relaxed 35 defect structures with PBEsol, and then, with r²SCAN+rVV10, the best at each charge that the defect held. A relaxation stops, often at its first step in the second functional, once it is predicted to gain under 4 meV more in the first or 8 meV in the second, and that gain is counted. One that runs out of steps may have up to 50 meV left. The size correction (after Kumagai and Oba) uses a static permittivity of 16 to 104 by axis.", "The remaining notes are on the crystal's structure and ground state.", "The ground state's two gaps alone don't show whether spin–orbit coupling has inverted the bands.", "Without spin–orbit coupling, the gap in r²SCAN+rVV10 of a compound of Pb, Bi or Po can be far wider than the real one, as it is in PbTe and Bi₂Te₃.", "With spin–orbit coupling a gap in r²SCAN+rVV10 is usually too narrow, unless the bands are inverted, so it needn't be nearer the real one than the gap without."], "caution": "Some of these results are doubtful; see the notes after them.", "values": {"host_band_gap_eV": 1.19, "stable_charges": [4, 0, -2], "further_charges_may_be_stable": true, "transition_levels": [{"charges": "+4/0", "above_valence_band_eV": 0.6, "below_conduction_band_eV": 0.59}, {"charges": "0/-2", "above_valence_band_eV": 1.16, "below_conduction_band_eV": 0.03}], "formation_energy_with_fermi_level_at_valence_band_top_eV": {"+4": -0.56, "+3": 0.2, "+2": 0.67, "+1": 1.69, "0": 1.85, "-1": 3.29, "-2": 4.18}, "formation_energy_with_fermi_level_in_mid_gap_eV": 1.83, "growth_for_these_energies": {"favours_the_defect": "most", "chemical_potentials_from_elements_at_0_K_eV": {"Te": 0.0}, "in_equilibrium_with": ["the phases into which the crystal would decompose, in its place", "elemental Te"]}, "opposite_growth": {"chemical_potentials_from_elements_at_0_K_eV": {"Te": -0.49}, "in_equilibrium_with": ["the phases into which the crystal would decompose, in its place", "elemental Bi", "solid Bi₂Se₃ from the Materials Project"], "adds_to_formation_energy_eV": 0.49}, "capture_of_a_carrier": {"charge_before": 3, "captures": "hole", "zero_phonon_line_eV": 0.75, "relaxation_energy_eV": 0.46, "mean_phonon_energy_meV": 10, "huang_rhys_factor": 47.4, "classical_barrier_to_nonradiative_capture_eV": 0.05, "emission_peak_if_radiative_eV": null, "emission_width_at_300_K_eV": null}}, "structure": {"cell": {"a": 4.236, "c": 29.873}, "sites": [["Bi", "6c", 0, 0, 0.4043], ["Te", "3a", 0, 0, 0], ["Se", "6c", 0, 0, 0.2122]], "relaxed_in": "r²SCAN+rVV10", "starting_structure": "a calculated one from the Materials Project"}, "ground_state": {"method": "r²SCAN+rVV10", "program": "our DFT code", "energy_above_hull_meV_per_atom": 41, "magnetic_order": "none"}, "notes_on_the_results": {"notes": ["Aligned by the mean electrostatic potential, HSE06's valence-band top lies 0.18 eV below r²SCAN+rVV10's, and its conduction-band bottom 0.03 eV above r²SCAN+rVV10's, whose gap is 0.98 eV with the supercell's settings. These values leave out spin–orbit coupling, which narrows the ground state's gap by 0.92 eV. Unless it is said below, a deep level stays put while those edges move, so its depth changes by that edge's shift.", "The level (+4/0) takes more than one electron at once (negative U), and there the charge +3 lies 0.15 eV higher, +2 lies 0.02 eV higher and +1 lies 0.44 eV higher. The level (0/−2) takes more than one electron at once (negative U), and there the charge −1 lies 0.27 eV higher.", "At a charge of −2, it has 1 Se at 2.61 Å, 2 Bi at 2.92 to 3.11 Å and 1 Te at 3.25 Å, and one Bi atom has moved 2.2 Å away from it. At a charge of 0, it has 2 Se at 2.56 to 3.08 Å and 1 Bi at 2.91 Å, and one Se atom has moved 1.5 Å away from it. At a charge of +4, it has 3 Se at 2.86 to 2.98 Å, 3 Te at 2.95 Å and 1 Bi at 3.47 Å, and one Bi atom has moved 2.8 Å away from it.", "At a charge of +2 it or the atoms near it can rearrange, but the best such structure that was found misses being stable by 0.02 eV where it comes nearest: it has 2 Se at 2.88 to 2.95 Å, 3 Te at 2.97 to 3.20 Å and 1 Bi at 3.01 Å, and one Bi atom has moved 2.6 Å away from it.", "These energies put the crystal 41 meV per atom above its competing phases of other formulas, so it is taken as level with them, which narrows the chemical potentials' range or fixes them.", "At a charge of +3 the defect can capture a hole from the valence-band top, which frees 0.75 eV. The atoms then move, by 10.3 amu^½ Å in mass-weighted distance, and give 0.46 eV to phonons, so the emission peaks at 0.30 eV. Of that relaxation, 0.07 eV is the correction for the cell's size, mostly for the ions' polarisation beyond it. The motion and its forces are only those within the cell. By the forces that set off that motion, the phonons' mean energy is 10 meV, and so the Huang–Rhys factor is 47. That makes the band 0.16 eV wide at half its height in the cold, and 0.36 eV at 300 K. The two states' parabolas cross 0.05 eV up, which is the classical barrier to capture without light. Any error in HSE06's gap passes into these energies. This capture is at the level (+4/+3), 0.75 eV above the valence-band top and 0.44 eV below the conduction-band bottom. That isn't among the levels above, since the state at a charge of +3 misses being stable by 0.15 eV where it comes nearest. In that state, with one unpaired electron and 45% of the atoms' spin on two Te, it has 2 Se at 2.88 to 3.00 Å, 3 Te at 2.93 to 3.05 Å and 1 Bi at 3.27 Å, and one Bi atom has moved 2.7 Å away from it. Stiff modes rule the phonons' mean energy, so the Huang–Rhys factor is a lower bound. By these energies so much of what the capture frees goes to phonons that it would hardly give light, so its peak and width are only for information. In our tests in GaN, this method's emission peaks were 0.15 to 0.9 eV too low.", "That near the conduction-band bottom, and at so high a charge, (0/−2) may not lie in the gap at all, given the error of the correction for the cell's size.", "With the Fermi level less than 0.14 eV above the valence-band top its energy is below zero, so it would form until it had pushed the Fermi level back.", "Each charge's spin was chosen in PBEsol, at a k-point that splits degenerate levels, so a higher one may be the true one. Only its likeliest places were calculated, so a lower one may have been missed. At a charge of −2 and +4 it has pushed one Bi so far that it may have taken that atom's site, and left that atom as the interstitial. The two may then cost less apart. Only the nearest neighbours are listed, so longer bonds may be left out.", "The remaining notes are on the crystal's structure and ground state.", "Another structure of this formula, one from the Materials Project in space group R3m, lies 40 meV per atom below the crystal."]}, "run_times": {"this_property": ["Our DFT code, r²SCAN single point, 2 runs (5 atoms): 6 s (81 k-points) and 6 s (338 k-points) on 4 vCPUs (Intel Xeon).", "Our DFT code, r²SCAN single point with band energies, 4 runs (5 atoms): from 5 s (121 k-points, bands at 4 k-points) to 8 s (81 k-points, bands at 59 k-points) on 4 vCPUs, summing to 26 s.", "Our DFT code, HSE06 single point with band energies (5 atoms, 100 k-points, bands at 7 k-points): 65 s on 16 vCPUs (AMD EPYC).", "Our DFT code, r²SCAN DFPT Γ-point phonons, permittivity and Born charges with their ground state (5 atoms, 200 k-points, 1,350-point k-mesh for the density and further k-points of its own for the field's response): 44 s on 16 vCPUs (AMD EPYC).", "pydefect, finite-size charge corrections, 34 runs: 2 to 3 s each on 4 vCPUs, summing to 87 s.", "Its runs, timed or not, include those on the perfect crystal, and any on an element, but not those behind its hull of competing phases."]}}